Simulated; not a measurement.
{"formula": "Ba3NpPu2O9", "space_group": "P-3m1", "property": "Mössbauer parameters", "of": {"nucleus": "237Np"}, "method": {"name": "r²SCAN", "program": "dft", "known_error": "In our tests its isomer shifts missed 6 measured ones by 6 mm/s on average, of a range of 92."}, "notes": ["The parameters are for atoms at rest. They are calculated with harder PAW data than usual. Velocities are for the γ ray of 59.54 keV. They are calculated without the U, on the structure and in the magnetic order that r²SCAN+U gave. The coupling is eQVzz, for the ground level's tabulated quadrupole moment Q of +3886 mb (Stone, IAEA, INDC(NDS)-0833, 2021).", "The isomer shift is against NpAl₂, from the density at the nucleus by a straight line that is fitted to the measured shifts of 6 sites. So few sites, of which only one is in a metal, make the known error itself unsure. The one of Np(VI) was missed by 16 mm/s when it was left out of the fit. We haven't compared this nucleus's calculated couplings with measured ones.", "Spin–orbit coupling is left out, which can move the gradients at and beside Np and Pu. In our tests it moved some heavy elements' by next to nothing, and Bi's in Bi₂Se₃ by over half.", "The gradients are those of the magnetic state, whose order, uneven filling of the orbitals or slight distortion can give a site a gradient or an asymmetry that the structure's symmetry forbids.", "The remaining notes are on the crystal's structure and ground state.", "The ground state's moments on neptunium and plutonium are the spins alone, without the orbital moments that spin–orbit coupling brings. The real moments on neptunium and plutonium, and their order, may be quite different, or they may vanish.", "r²SCAN+U can choose the wrong magnetic order, or give one to a crystal that really has none."], "caution": "The crystal's structure or ground state is in some doubt; see the notes after the results.", "structure": {"cell": {"a": 6.245, "c": 7.7}, "sites": [["Ba", "1a", 0, 0, 0], ["Ba", "2d", "1/3", "2/3", 0.334], ["Np", "1b", 0, 0, 0.5], ["Pu", "2d", "1/3", "2/3", 0.8335], ["O", "3e", 0.5, 0, 0], ["O", "6i", 0.1677, 0.8323, 0.6658]], "relaxed_in": "r²SCAN+U (U = 1 eV on Np and 1 eV on Pu)", "starting_structure": "a calculated one from the Alexandria database"}, "values": {"sites": {"Np": {"isomer_shift_mm_per_s": -12, "quadrupole_coupling_mm_per_s": null}}}, "ground_state": {"method": "r²SCAN+U", "program": "dft", "energy_above_hull_meV_per_atom": 44, "magnetic_order": "antiferromagnetic"}, "notes_on_the_results": {"notes": ["At Np the calculation gives a quadrupole coupling eQVzz of +5.99 mm/s, from Vzz = +3.06 along c and η = 0, with Vzz in 10²¹ V/m².", "No quadrupole coupling is given as a value, since the f shell may be partly filled, and this calculation can't be relied on for which of its orbitals are filled.", "No hyperfine field is given, since at Np it usually comes mostly from the 5f electrons' orbital moment, which needs spin–orbit coupling.", "The remaining notes are on the crystal's structure and ground state.", "The electrons with a U may settle in several states, and this is the lowest that a search found in this cell."]}, "run_times": {"this_property": ["r²SCAN single point, 2 runs (30 atoms, spin-polarised): 35 s (36 k-points) and 73 s (72 k-points) on 16 vCPUs (Intel Xeon).", "r²SCAN single point with electric field gradients (30 atoms, 72 k-points, spin-polarised, 800 eV cutoff): 73 s on 16 vCPUs (Intel Xeon).", "Together these used 48 vCPU-minutes."]}}